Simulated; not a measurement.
{"material": "amorphous Si₂₉B₂₈Al₂₇Zr₁₆ oxynitride with 19% N", "family": "silicate glasses and oxynitrides", "design": {"base": "Al", "second": "Si", "second_percent": 29, "third": "Zr", "third_percent": 16, "fourth": "B", "fourth_percent": 28, "nitrogen": 19}, "nominal_atomic_percent": {"Al": 10.48, "B": 10.87, "N": 11.62, "O": 49.55, "Si": 11.26, "Zr": 6.21}, "method": "One cell of this glass, which learned potentials quenched from the melt and DFT then relaxed. One cell's values scatter about the glass's. Springs kept the hot anions from pairing. So fast a quench leaves more disorder than a real glass has, and the composition may really crystallise or unmix. VASP then calculated the cells in r²SCAN+rVV10 at one k-point, without spin. A cell counts as relaxed if no force is over 0.15 eV/Å. A learned potential proposes how the ions follow a strain or a field, and directions in which it slides are pinned. That can leave one cell's modulus a fifth too high. The moduli are Voigt's averages, an upper bound. Neighbours are counted within 1.32 times the cation's usual distance to its three nearest anions, and their means are over the cations. The mean bond length averages each kind of bond's median. The formation energy is from the elements' crystals and molecules, whose runs had their own cutoff and k-meshes, with no correction. The electrons' responses are plain r²SCAN's. The spectrum is of independent electrons on a finer mesh, with the empty bands raised by HSE06's shift. Tauc's line is fitted where α is 30,000 to 200,000 per cm, and no gap is given where it ends well below the cells' lowest transitions. The index is at 633 nm, from ε∞ in a finite field, with that spectrum's dispersion.", "check_against_measurements": {"summary": "Against measurements on dense films and bulk glasses of oxides and oxynitrides, this method's mean error, and its root-mean-square error in a change, were: density 1% low and 5% (45 cases); Young's modulus 18% low and 21% (29 cases); index 1% high and 3% (34 cases); dielectric constant κ 3% low and 37% (76 cases); Tauc gap 13% low and 23% (31 cases, and 1 with no value). Over amorphous materials of all sorts, they were 1% high and 2% for 50 bond lengths, and 1% high and 13% for 53 coordination numbers. No formation energy or thermal conductivity was compared.", "properties": {"density": {"bar": "met", "least_change_taken_as_resolved": "12%"}, "Young's modulus": {"bar": "missed, with an error in a change of 21% (23% among films), against a bar of 11% and 64% for predicting no change", "least_change_taken_as_resolved": "26%"}, "refractive index": {"bar": "missed, with an error in a change of 4.1% among films, against a bar of 3.5% and 19% for predicting no change", "least_change_taken_as_resolved": "7%"}, "dielectric constant κ": {"bar": "missed, with an error in a change of 37% (45% among films), against a bar of 15% and 90% for predicting no change", "least_change_taken_as_resolved": "45%"}, "Tauc gap": {"bar": "missed, with an error in a change of 23%, against a bar of 9% and 39% for predicting no change", "least_change_taken_as_resolved": "26%"}, "mean bond length": {"bar": "missed, with an error in a change of 2.7% among films, against a bar of 2% and 22% for predicting no change", "least_change_taken_as_resolved": "4%"}, "mean coordination number": {"bar": "missed, with an error in a change of 13% (15% among films), against a bar of 10% and 69% for predicting no change", "least_change_taken_as_resolved": "17%"}}}, "caution": "Some of these results are doubtful; see the notes after them.", "atoms_in_the_cell": {"Al": 10, "B": 11, "N": 11, "O": 49, "Si": 11, "Zr": 6}, "density_g_per_cm3": 2.952, "youngs_modulus_gpa": 85.394, "mean_coordination": 4.105, "mean_bond_length_angstrom": 1.767, "formation_energy_ev_per_atom": -2.6, "static_dielectric_constant": 7.334, "refractive_index": 1.723, "tauc_gap_ev": 4.616, "bulk_modulus_gpa": 60.896, "shear_modulus_gpa": 33.718, "electronic_dielectric_constant": 2.904, "hse06_gap_between_levels_at_gamma_ev": 4.524, "failures": [], "structure_from_the_learned_potential": {"cubic_cell_side_angstrom": 10.732, "positions_angstrom": {"Al": [[3.561, 7.41, 4.272], [6.251, 5.384, 0.408], [0.968, 4.958, 0.653], [4.386, 1.859, 10.48], [6.849, 1.922, 9.472], [9.067, 6.116, 8.747], [7.572, 3.425, 2.543], [1.301, 7.628, 10.015], [1.911, 10.16, 6.6], [1.272, 5.477, 5.06]], "B": [[8.88, 8.23, 6.96], [5.284, 6.577, 2.181], [10.08, 2.792, 1.593], [0.052, 8.697, 5.485], [4.034, 0.27, 4.817], [0.008, 1.376, 5.946], [7.209, 0.931, 3.359], [9.218, 3.388, 6.073], [1.84, 0.946, 3.977], [1.794, 9.649, 3.817], [1.075, 2.728, 4.271]], "N": [[9.717, 2.226, 6.44], [7.098, 3.814, 0.843], [8.542, 4.491, 5.888], [0.417, 1.4, 4.559], [10.091, 3.997, 0.777], [2.596, 10.614, 4.884], [6.569, 2.108, 3.472], [0.252, 9.362, 4.212], [4.951, 5.411, 9.847], [5.883, 0.874, 10.545], [7.99, 10.608, 3.179]], "O": [[3.967, 3.018, 0.907], [2.304, 8.413, 3.376], [0.835, 6.802, 0.818], [0.241, 1.729, 1.549], [4.481, 9.293, 10.007], [8.843, 7.685, 2.84], [6.927, 8.453, 4.777], [8.43, 2.805, 9.602], [2.78, 5.93, 4.449], [4.951, 7.466, 3.12], [4.313, 1.574, 5.059], [5.865, 3.518, 5.629], [1.755, 9.334, 10.115], [5.093, 10.18, 4.559], [10.019, 4.62, 8.453], [7.569, 0.908, 8.188], [5.282, 2.794, 9.022], [7.014, 9.377, 9.458], [0.652, 2.054, 9.586], [3.757, 4.775, 7.849], [1.687, 0.046, 2.844], [1.774, 4.942, 9.587], [10.722, 6.386, 4.109], [6.09, 9.669, 6.993], [2.801, 7.164, 9.241], [0.59, 0.614, 6.933], [4.633, 5.454, 1.727], [9.988, 10.698, 9.676], [9.576, 8.004, 5.779], [10.534, 9.644, 1.532], [4.39, 3.688, 3.439], [6.134, 9.424, 1.275], [8.361, 7.182, 7.622], [9.09, 2.46, 2.485], [1.219, 5.524, 6.84], [8.133, 5.574, 10.109], [6.466, 6.792, 1.505], [0.066, 6.854, 8.958], [8.692, 9.522, 7.339], [0.997, 8.687, 6.436], [2.232, 2.289, 3.676], [0.644, 3.897, 4.66], [7.961, 4.957, 3.254], [2.994, 0.744, 10.196], [2.146, 4.549, 1.837], [6.581, 4.664, 7.757], [6.664, 6.079, 5.422], [4.328, 8.052, 5.716], [3.034, 10.146, 7.888]], "Si": [[3.16, 9.989, 9.459], [3.676, 4.098, 2.043], [5.237, 2.712, 4.385], [5.897, 9.949, 10.523], [7.297, 10.038, 8.01], [5.619, 8.981, 5.597], [8.54, 4.069, 10.721], [0.692, 5.389, 8.305], [6.852, 4.683, 6.146], [3.397, 5.698, 9.191], [5.201, 4.36, 8.529]], "Zr": [[10.07, 0.258, 2.965], [8.494, 6.279, 4.499], [9.86, 1.564, 8.534], [0.166, 7.796, 2.647], [7.039, 8.645, 2.772], [0.803, 0.433, 0.052]]}}, "structure_relaxed_by_dft": {"cubic_cell_side_angstrom": 10.709, "positions_angstrom": {"Al": [[3.541, 7.386, 4.266], [6.247, 5.391, 0.395], [0.964, 4.943, 0.65], [4.382, 1.859, 10.471], [6.834, 1.917, 9.439], [9.023, 6.088, 8.717], [7.535, 3.419, 2.551], [1.281, 7.622, 9.965], [1.91, 10.142, 6.584], [1.252, 5.467, 5.037]], "B": [[8.865, 8.204, 6.938], [5.266, 6.568, 2.177], [10.05, 2.796, 1.605], [0.057, 8.673, 5.459], [4.031, 0.257, 4.811], [0.006, 1.369, 5.924], [7.184, 0.921, 3.366], [9.229, 3.407, 6.048], [1.843, 0.942, 3.952], [1.787, 9.621, 3.796], [1.072, 2.724, 4.244]], "N": [[9.695, 2.224, 6.417], [7.066, 3.813, 0.851], [8.554, 4.525, 5.905], [0.428, 1.396, 4.54], [10.061, 3.997, 0.79], [2.597, 10.585, 4.858], [6.54, 2.096, 3.469], [0.259, 9.338, 4.19], [4.929, 5.421, 9.821], [5.879, 0.873, 10.52], [7.968, 10.572, 3.191]], "O": [[3.957, 2.997, 0.938], [2.299, 8.375, 3.352], [0.834, 6.784, 0.788], [0.235, 1.731, 1.551], [4.483, 9.252, 9.974], [8.815, 7.671, 2.829], [6.931, 8.398, 4.778], [8.408, 2.796, 9.6], [2.778, 5.895, 4.447], [4.933, 7.454, 3.122], [4.31, 1.561, 5.069], [5.886, 3.482, 5.653], [1.754, 9.315, 10.067], [5.105, 10.15, 4.55], [9.989, 4.586, 8.452], [7.562, 0.912, 8.16], [5.261, 2.791, 9.02], [7.028, 9.356, 9.455], [0.689, 2.085, 9.576], [3.753, 4.759, 7.811], [1.689, 0.041, 2.81], [1.77, 4.93, 9.558], [10.694, 6.378, 4.089], [6.092, 9.635, 6.984], [2.769, 7.153, 9.164], [0.597, 0.615, 6.914], [4.624, 5.44, 1.727], [9.99, 10.703, 9.653], [9.554, 7.983, 5.753], [10.498, 9.623, 1.513], [4.396, 3.697, 3.463], [6.081, 9.417, 1.29], [8.33, 7.151, 7.585], [9.052, 2.454, 2.488], [1.197, 5.507, 6.815], [8.096, 5.571, 10.095], [6.449, 6.791, 1.493], [0.039, 6.835, 8.926], [8.693, 9.496, 7.327], [1.003, 8.664, 6.416], [2.234, 2.294, 3.645], [0.626, 3.886, 4.645], [7.902, 4.948, 3.275], [3.002, 0.734, 10.175], [2.135, 4.548, 1.842], [6.592, 4.643, 7.774], [6.625, 6.055, 5.444], [4.304, 8.04, 5.706], [3.052, 10.137, 7.854]], "Si": [[3.167, 9.959, 9.423], [3.665, 4.091, 2.066], [5.234, 2.703, 4.402], [5.889, 9.927, 10.502], [7.301, 10.016, 7.998], [5.616, 8.943, 5.592], [8.508, 4.063, 0.007], [0.68, 5.371, 8.284], [6.862, 4.661, 6.162], [3.387, 5.693, 9.149], [5.19, 4.352, 8.518]], "Zr": [[10.042, 0.252, 2.951], [8.438, 6.299, 4.504], [9.858, 1.605, 8.524], [0.162, 7.777, 2.615], [7.015, 8.633, 2.765], [0.836, 0.455, 0.055]]}}, "notes_on_the_results": {"known_limit": "Over the 6 cells of amorphous Si₂₉B₂₈Al₂₇Zr₁₆ oxynitride with 19% N, 9 of the 66 B atoms have only two neighbours. The learned potential's fast quench often leaves such atoms, so boron's coordination here, and the properties that depend on it, needn't be a real glass's."}, "run_times": ["melt and quench on the learned potential PET-MAD-S 1.6 (with VASP's single points, to correct its pressure), 6 runs (98 to 103 atoms): 3,826 to 7,355 s each on 4 vCPUs (AMD EPYC, Intel Xeon).", "r²SCAN+rVV10 relaxation in VASP, 6 runs (98 to 103 atoms): 245 to 731 s each on 16 vCPUs (AMD EPYC, Intel Xeon).", "r²SCAN response to a field in VASP, 4 runs (98 to 103 atoms): 856 to 1,179 s each on 16 vCPUs (AMD EPYC, Intel Xeon).", "r²SCAN+rVV10 force constants in VASP, 4 runs (98 to 103 atoms): 455 to 795 s each on 16 vCPUs (AMD EPYC, Intel Xeon).", "r²SCAN+rVV10 elastic constants in VASP, 6 runs (98 to 103 atoms): 543 to 947 s each on 16 vCPUs (AMD EPYC, Intel Xeon).", "HSE06 levels in VASP, 4 runs (98 to 103 atoms): 120 to 177 s each on 16 vCPUs (AMD EPYC, Intel Xeon).", "r²SCAN optical spectrum in VASP, 4 runs (98 to 103 atoms): 461 to 578 s each on 16 vCPUs (AMD EPYC, Intel Xeon)."]}